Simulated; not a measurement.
{"formula": "YNiSb", "space_group": "F-43m", "property": "point defect", "of": {"defect": "Te on Sb's site"}, "method": {"name": "DD-RSH-CAM supercell at one k-point, with the atoms held where r²SCAN left them after a search in PBEsol, and corrected for its size", "program": "VASP 6.6.1, with our DFT code for the band gap and the permittivities, and pydefect 0.10.1 for the correction", "known_error": "Seventeen donors' levels were 0.19 eV from measured ones on average, but the six deeper than 0.1 eV were 0.4 off and the worst 1.7."}, "notes": ["Charges from +1 to −1 were calculated, in a supercell of 48 atoms whose images lie 11.0 Å apart. There, at one mean-value k-point, away from Γ, VASP relaxed ten defect structures with PBEsol, and then, with r²SCAN, the best at each charge that the defect held. A relaxation stops, often at its first step in the second functional, once it is predicted to gain under 4 meV more in the first or 8 meV in the second, and that gain is counted. One that runs out of steps may have up to 50 meV left. The size correction (after Kumagai and Oba) uses a static permittivity of 19.7.", "Only the nearest neighbours are listed, so longer bonds may be left out."], "caution": "Some of these results are doubtful; see the notes after them.", "values": {"host_band_gap_eV": 0.19}, "structure": {"cell": {"a": 6.33}, "sites": [["Y", "4a", 0, 0, 0], ["Ni", "4c", 0.25, 0.25, 0.25], ["Sb", "4b", 0.5, 0.5, 0.5]], "relaxed_in": "r²SCAN", "starting_structure": "a measured one from the Crystallography Open Database"}, "ground_state": {"method": "r²SCAN", "program": "our DFT code", "energy_above_hull_meV_per_atom": 0, "magnetic_order": "none"}, "notes_on_the_results": {"notes": ["VASP then ran DD-RSH-CAM on two of the defect's structures and on the perfect cell, with the atoms held. Those are the states that were stable in r²SCAN or might become so, and the hybrid hasn't tested any other charge. The valence-band top is the perfect cell's highest level, moved by r²SCAN's step from its k-point to the true top, and the gap of 0.2 eV is DD-RSH-CAM's by our DFT code. These values leave out spin–orbit coupling, which narrows the ground state's gap by 0.04 eV. DD-RSH-CAM's share of exact exchange falls from 100% at short range to 6% at long range, which is the inverse of the crystal's electronic permittivity, and is half way between at 0.4 Å. Where a band edge is made of d levels whose shell isn't full, DD-RSH-CAM's gap can be far too wide: by 1 to 3 eV in the monoxides from MnO to NiO (Liu et al., 2020, J. Phys.: Condens. Matter 32, 015502). In our tests it is 0.7 eV too wide in TiO₂, whose shell is empty, and in LiCoO₂, whose cobalt has no moment, it is 6.5 eV where HSE06 gives 4.2.", "A carrier that is widely spread in r²SCAN isn't shown to be localised in the hybrid. In so small a cell its exchange with itself and the size correction then make its level too deep, so that isn't settled.", "As the Fermi level rises through the gap, the defect's charge goes from +1 to 0. (+1/0) isn't settled, and came out 0.09 eV above the valence-band top and 0.10 eV below the conduction-band bottom. No negative state was found to be stable in the gap.", "Counting from the valence-band top, the study from r²SCAN's energies, in HSE06's gap of 0.4 eV, has (+1/0) shallow, about 0.027 eV from the conduction-band bottom by a hydrogen-like model.", "At a charge of +1, it has 4 Ni at 2.74 Å and 6 Y at 3.19 Å, where Sb had 4 Ni at 2.74 Å and 6 Y at 3.17 Å. At a charge of 0, with one unpaired electron, it has 4 Ni at 2.74 Å and 6 Y at 3.19 Å, where Sb had 4 Ni at 2.74 Å and 6 Y at 3.17 Å.", "At a charge of −1 the extra electrons spread widely from each of the search's usual starting structures that settled in PBEsol, whose conduction band lies too low. So four distorted starting structures were relaxed again at a k-point where that band lies 0.52 eV higher. None gave a settled structure with those electrons localised in the gap. A DX centre isn't ruled out.", "The remaining notes are on the crystal's structure and ground state.", "Without spin–orbit coupling, a narrow gap in r²SCAN of a compound of Sb, Te, Hg or Tl can be too wide as well as too narrow."]}, "run_times": {"this_property": ["Our DFT code, r²SCAN DFPT permittivity and Born charges with their ground state (3 atoms, 7×7×7 k-mesh, further k-points of its own for the field's response): 15 s on 4 vCPUs (AMD EPYC).", "Our DFT code, RPA@r²SCAN dielectric matrix at one q-point with its ground state (3 atoms, 2×2×2 k-mesh, 569 empty bands, 150 eV screening cutoff): 5 s on 4 vCPUs (AMD EPYC).", "Our DFT code, DD-RSH-CAM single point (3 atoms, 6×6×6 k-mesh): 14 s on 16 vCPUs (AMD EPYC).", "Our DFT code, DD-RSH-CAM's screened stand-in single point with band energies (3 atoms, 6×6×6 k-mesh, bands at 1 k-point): 21 s on 16 vCPUs (AMD EPYC).", "Our DFT code, r²SCAN single point (3 atoms, 5×5×5 k-mesh): 6 s on 4 vCPUs (AMD EPYC).", "Our DFT code, HSE06 single point with band energies (3 atoms, 6×6×6 k-mesh, bands at 1 k-point): 15 s on 16 vCPUs (AMD EPYC).", "Our DFT code, r²SCAN single point with band energies (3 atoms, 7×7×7 k-mesh, bands at 4 k-points): 5 s on 4 vCPUs (AMD EPYC).", "Our DFT code, r²SCAN DFPT Γ-point phonons, permittivity and Born charges with their ground state (3 atoms, 7×7×7 k-mesh, further k-points of its own for the field's response): 22 s on 4 vCPUs (AMD EPYC).", "pydefect, finite-size charge corrections, 10 runs: 1 to 3 s each on 4 vCPUs (AMD EPYC), summing to 23 s.", "Its runs, timed or not, include those on the perfect crystal, and the semilocal search for the defect's structures."]}}